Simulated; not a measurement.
{"series": "N in place of O, in a stack of monoclinic HfO₂(010) between TiN(001) electrodes with 7.5 more O per nm², by its depth", "what_changes": "its depth", "about": "These values are gathered from the members' own records, and the series may have further members that aren't given here. A pair of members is compared in the methods that have both. The methods disagree on it if two put it in opposite orders, each by more than any stated margin, and it's otherwise too close to tell if one is within that margin. Signs are counted likewise. A percentage is null where the mean size is within the margin. Agreement between methods doesn't show that they're right.", "quantities": [{"quantity": "the formation energy at the electrode's Fermi level, with atoms from their elements, in eV", "methods_and_checks": ["Plane-wave PAW DFT, with waves that fade out about a cutoff of 510 eV and end at 561, a shifted 2×2×1 k-mesh and 0.2 eV of Gaussian smearing, extrapolated to none. The meta-GGA r²SCAN relaxed all the atoms, and so did the screened hybrid HSE06 for a defect that was put over 3.5 Å into the oxide. The other values, with the meta-GGA LAK's and the GGA PBEsol's, are single points on r²SCAN's structures. Each functional's last run had a search for lower electronic states, and a free spin unless a note says otherwise. A hybrid gives the oxide the widest gap of these, and is the least suited to the metal. Against 10 measured barriers for electrons, in stacks with stoichiometric interfaces, HSE06 was 1.34 eV off on average (42% of their size), mostly too low. That failed our check, as it did no better between like cases than predicting no change. Against 8 measured barriers for electrons, in stacks with oxidised interfaces, HSE06 was 0.80 eV off on average (25% of their size), mostly too low. That failed our check, as it did no better between like cases than predicting no change. A defect's shift of the barrier had the measured sign in 9 of 9 cases in HSE06, as a median over sites, though 7 of those medians were under 0.1 eV. No formation energy or size of a shift was checked. The cell is neutral, so any charge on the defect comes from the electrodes, whose Fermi level sets it. Every value is for this cell's 9.4 × 10¹³ defects per cm², with no correction to a lone defect. Inside the oxide that density favours smaller charges, lowers a positive defect's levels and raises a negative one's. No value has vibrations or temperature."], "members": [{"member": "1.5 Å from the electrode's outer plane at interface 1, where O289 had one Hf and one Ti", "note": "In r²SCAN the bonding also changed over 5 Å from the defect (N100–Ti112 and N101–Ti112), which is particular to this model, and the bands' shifts include that dipole.", "HSE06": 3.4, "LAK": 3.6, "r²SCAN": 3.58, "PBEsol": 3.63}, {"member": "4.5 Å from the electrode's outer plane at interface 1, in the monoclinic HfO₂, where O146 had three Hf", "note": "Its charge state is −1 in HSE06, LAK and r²SCAN. In HSE06 the spins of far atoms differ from the clean stack's, which adds noise to that energy.", "HSE06": 4.06, "LAK": 4.26, "r²SCAN": 4.23}, {"member": "7.4 Å from the electrode's outer plane at interface 1, in the monoclinic HfO₂, where O175 had three Hf", "note": "Its charge state is −1 in HSE06, LAK and r²SCAN. In HSE06 the spins of far atoms differ from the clean stack's, which adds noise to that energy.", "HSE06": 4.21, "LAK": 4.45, "r²SCAN": 4.38}, {"member": "10.0 Å from the electrode's outer plane at interface 1, in the monoclinic HfO₂, where O197 had three Hf", "note": "Its charge state is −1 in HSE06, LAK and r²SCAN. In HSE06 the spins of far atoms differ from the clean stack's, which adds noise to that energy.", "HSE06": 4.22, "LAK": 4.44, "r²SCAN": 4.39}], "agreement": {"margin": 0.05, "all methods": {"on_each_member's_sign": {"agree": 4, "disagree": 0}, "on_each_pair's_order": {"agree": 5, "disagree": 0, "too_close_to_tell": 1}}, "LAK against HSE06": {"on_each_member's_sign": {"agree": 4, "disagree": 0}, "on_each_pair's_order": {"agree": 5, "disagree": 0, "too_close_to_tell": 1}, "mean_difference": 0.215, "mean_absolute_difference_as_percent_of_the_mean_size": 5.4, "mean_absolute_difference_in_changes_between_members_as_percent_of_their_mean_size": 5.4}, "r²SCAN against HSE06": {"on_each_member's_sign": {"agree": 4, "disagree": 0}, "on_each_pair's_order": {"agree": 5, "disagree": 0, "too_close_to_tell": 1}, "mean_difference": 0.173, "mean_absolute_difference_as_percent_of_the_mean_size": 4.3, "mean_absolute_difference_in_changes_between_members_as_percent_of_their_mean_size": 1.1}}}]}